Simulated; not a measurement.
{"property": "XPS core-level shifts at a defect", "host": "hafnon, HfSiO₄", "formula": "HfSiO4", "space_group": "I4_1/amd", "defect": "F on a site of O next to a vacancy of Si", "symbol": "F_O–v_Si(-3)", "charge": -3, "series": ["Core-level shifts of F in hafnon, HfSiO₄", "Core-level shifts of the host's atoms around a guest on a site of O next to a vacancy of Si in hafnon, HfSiO₄"], "method": "Every value is calculated by DFT, and not measured, in the plane-wave PAW program VASP 6.6.1. The cell has 180 sites, on a lattice from r²SCAN in our DFT code, with one mean-value k-point, a cutoff of 410 eV and the PAW files F, Hf_sv_GW, O and Si_GW. The start is the lowest state of this charge in an earlier search of many sites, shapes and spins, in r²SCAN and HSE06. Its relaxation is in the meta-GGA r²SCAN, as a closed shell. That state's bonds, charges and core levels are used to choose at most three atoms, within 5.5 Å of the defect. On that structure, r²SCAN, the screened hybrid HSE06 and the GGA PBEsol give each one's binding energy as the difference of two total energies (ΔSCF), without and with a whole core hole. Its electron leaves the cell, the valence electrons relax, and the atoms and the other core electrons are held. The hole has no spin, and there is no spin–orbit coupling. Such an energy holds a constant of the PAW file, so only its shift is given, from a reference in the same supercell. Our own code aligns each cell with the perfect one by its far atoms' core levels, and takes out the potential of a charged defect's images, as Kumagai and Oba's point charges (Phys. Rev. B 89, 195205) in the crystal's calculated static permittivity. Bader charges are from critic2, with the smooth valence density summed in the whole density's basins, so they can differ from all-electron ones. The warm-ups start from neutral atoms' density, which in a charged cell draws a harmless warning from VASP's mixer (BRMIX).", "definitions": "A positive shift is to a higher binding energy. It's that between two peaks of one sample, with one Fermi level, in the limit of few defects. A defect that moves the Fermi level also moves all the peaks together, which isn't counted. A charged defect's own potential is counted, with no screening by free carriers or by a nearby defect of the other sign. The initial-state part is from the Kohn–Sham core level in the ground state, and the screening part is the rest, which is negative where the electrons screen the hole better than at the reference. The final state is the one that an SCF with a closed shell reached, and there are no satellites, widths or intensities. Few atoms lie beside a dilute defect, so a shift doesn't show that its peak could be seen. A small v is a vacancy.", "lab_check": "This method missed its lab check, whose mark was a mean miss of 25%. On 36 shifts of a host's atom with one or two known bonds changed, r²SCAN's mean miss was 0.63 eV, or 56% of the measured shifts' mean size (59% in HSE06 and 52% in PBEsol). Of the 34 that were measured at 0.3 eV or more, it gave 33 the right sign and 1 almost no shift, but it gave the smaller shift of Si–H in silicon the wrong sign. All are lines of O, C, Si, Ge or As, so no metal's line was checked, and none was measured at a lone defect in a bulk crystal. They are of the same bond at a surface, at an interface or in a film, where its strain, screening and charge differ. Our shift was too large in 13 of the 14 where our defect was charged (mostly O–H), and too small in 15 of the 22 where it was neutral. On 6 shifts between two forms of a guest, mostly in heavily doped or implanted samples, r²SCAN's mean miss was 2.55 eV (89%), with every sign right. Most of that miss is from two shifts in SiO₂ between forms of opposite charge, which it made about 2.5 times too large.", "known_error": "In our tests in r²SCAN, a cell about twice as large moved 35 shifts at 16 charged defects by a mean 0.02 eV (1.5% of their mean size) and at most 0.08, and 12 shifts at 6 neutral ones by a mean 0.04 eV (6%) and at most 0.15, at a deep defect in silicon. A cutoff of 600 eV with harder PAW files for the light elements moved 20 shifts by a mean 0.01 eV (0.7%). Like atoms' core levels in the perfect cells differ by up to 0.04 eV, and mostly by under 0.01, so a shift of under 0.1 eV means little. Searching 61 defects again, with three times the random moves, found a lower state at 7 of their 183 stable charges (4%).", "notes": ["In our tests on a few gas molecules, this PAW file for Hf, with its frozen core, made Hf 4f shifts from the HfO₂ molecule's line about 0.3 eV (19%) larger than all-electron ΔSCF's in PySCF."], "lines": [{"line": "F 1s", "atom": "F1", "which": "the defect's own F", "neighbours_in_r²SCAN": "2 Hf at 2.02 to 2.21 Å and 2 O at 2.38 to 2.58 Å", "Bader_charge_in_r²SCAN_e": -0.73, "against": "the line of F_O(+1) in the same crystal", "shift_eV": {"r²SCAN": -4.45, "HSE06": -4.48, "PBEsol": -4.25}, "agreement_between_methods": "The three methods agree on the sign. They span 0.23 eV, or 5% of their mean size.", "parts_in_r²SCAN_eV": {"initial_state": -4.06, "screening": -0.39}, "alignment_and_images_included_in_r²SCAN_eV": -1.18, "reference_sites_in_r²SCAN": [{"neighbours": "1 Si at 1.68 Å and 2 Hf at 2.28 to 2.52 Å", "Bader_charge_e": -0.86}]}, {"line": "Hf 4f", "atom": "Hf6", "which": "the Hf whose bonds the defect changes most, or one of several such, which is on or near a site of its own, 2.2 Å from the nearest part of the defect", "neighbours_in_r²SCAN": "7 O at 1.97 to 2.41 Å and 1 F at 2.21 Å", "Bader_charge_in_r²SCAN_e": 2.72, "against": "the line of Hf in the perfect crystal", "shift_eV": {"r²SCAN": -1.21, "HSE06": -1.23, "PBEsol": -1.16}, "agreement_between_methods": "The three methods agree on the sign. They span 0.07 eV, or 6% of their mean size.", "parts_in_r²SCAN_eV": {"initial_state": -1.25, "screening": 0.04}, "alignment_and_images_included_in_r²SCAN_eV": -0.89, "reference_sites_in_r²SCAN": [{"neighbours": "8 O at 2.12 to 2.26 Å", "Bader_charge_e": 2.74}]}, {"line": "O 1s", "atom": "O4", "which": "the O whose bonds the defect changes most, or one of several such, which is on or near a site of its own, 1.8 Å from the nearest part of the defect", "neighbours_in_r²SCAN": "2 Hf at 1.92 to 1.97 Å", "Bader_charge_in_r²SCAN_e": -1.16, "against": "the line of O in the perfect crystal", "shift_eV": {"r²SCAN": -3.17, "HSE06": -3.22, "PBEsol": -3.02}, "agreement_between_methods": "The three methods agree on the sign. They span 0.20 eV, or 6% of their mean size.", "parts_in_r²SCAN_eV": {"initial_state": -2.59, "screening": -0.58}, "alignment_and_images_included_in_r²SCAN_eV": -0.89, "reference_sites_in_r²SCAN": [{"neighbours": "1 Si at 1.62 Å and 2 Hf at 2.12 to 2.26 Å", "Bader_charge_e": -1.48}]}], "structure_in_r²SCAN": {"shape": "One F lies on a 3-fold site of O, with 2 Hf at 2.02 to 2.21 Å and 2 O at 2.38 to 2.58 Å. A 4-fold site of Si is empty, 1.74 Å from the F.", "largest_force_eV_per_Å": 0.03, "nearest_and_most_shifted_atoms": {"columns": "atom, x, y and z (Å from the defect's middle), Bader charge (e), and initial-state shift (eV; F 1s, Hf 4f, O 1s and Si 2p) from its own site in the perfect crystal, or for one of the defect's own atoms from its reference", "rows": ["F1 -0.001 0.657 0.569 -0.73 -4.06", "O2 1.313 -0.640 -1.692 -1.17 -2.75", "O3 -1.314 -0.642 -1.693 -1.17 -2.76", "O4 0.003 -1.920 0.677 -1.16 -2.59", "Hf5 0.003 2.643 0.958 +2.73 -0.74", "Hf6 0.001 -0.753 2.266 +2.72 -1.25", "O7 0.005 1.415 2.823 -1.50 -0.99", "Hf8 -0.001 -0.654 -3.173 +2.68 -1.86", "O9 -1.212 2.651 -0.959 -1.48 -0.72", "O10 1.220 2.651 -0.960 -1.48 -0.73", "O11 -2.096 -0.619 2.007 -1.48 -0.84", "O12 2.097 -0.626 2.007 -1.48 -0.84", "O13 2.082 2.645 1.346 -1.49 -0.67", "O14 -2.080 2.652 1.350 -1.49 -0.66", "Si15 0.004 2.642 -2.036 +3.19 -0.76", "O16 -0.002 -2.776 -3.149 -1.49 -0.90", "Hf17 -0.001 -3.824 0.953 +2.67 -1.43", "Hf18 3.181 -0.658 -2.093 +2.66 -1.61", "Hf19 -3.182 -0.658 -2.095 +2.66 -1.62", "O20 -2.077 -0.657 -4.031 -1.51 -1.29"]}, "references": {"F_O(+1)": "One F lies on a 3-fold site of O, with 1 Si at 1.68 Å and 2 Hf at 2.28 to 2.52 Å."}, "primitive_cell_Å": ["3.2906 3.2906 2.9854", "-3.2906 -3.2906 2.9854", "3.2906 -3.2906 -2.9854"], "supercell_matrix": [[3, 1, 1], [-1, 0, 2], [-2, -3, -2]], "nearest_image_Å": 13.7}, "run_times": ["r²SCAN relaxation in VASP, with core levels and a triplet's single point, 2 runs (179 to 180 atoms): 1,095 to 2,757 s each on 16 vCPUs (AMD EPYC).", "r²SCAN relaxation of the perfect cell in VASP, with core levels (180 atoms): 632 s on 16 vCPUs (AMD EPYC).", "r²SCAN single point in VASP, and its Bader charges in critic2, 3 runs (179 to 180 atoms): 324 to 486 s each on 16 vCPUs (AMD EPYC, Intel Xeon).", "r²SCAN single points without a core hole and with each, in VASP, from a semilocal warm-up, 4 runs (179 to 180 atoms): 662 to 1,385 s each on 16 vCPUs (AMD EPYC).", "HSE06 single point without a core hole, in VASP, from a semilocal warm-up, 3 runs (179 to 180 atoms): 2,111 to 2,858 s each on 16 vCPUs (AMD EPYC, Intel Xeon).", "HSE06 single point with a core hole, in VASP, from a semilocal warm-up, 6 runs (179 to 180 atoms): 2,060 to 3,830 s each on 16 vCPUs (AMD EPYC, Intel Xeon).", "PBEsol single points without a core hole and with each, in VASP, from a semilocal warm-up, 4 runs (179 to 180 atoms): 298 to 907 s each on 16 vCPUs (AMD EPYC).", "PBEsol single point without a core hole, in VASP, from a semilocal warm-up (180 atoms): 259 s on 16 vCPUs (AMD EPYC)."]}